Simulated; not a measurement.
{"formula": "Li2Hg(HF2)F4", "space_group": "C2/m", "property": "refractive index and optical absorption", "method": {"name": "r²SCAN by independent particles, moved to HSE06's gap, without excitons, local fields, phonons or spin–orbit coupling", "program": "dft", "known_error": "We have no test on magnets, and in our tests on 54 other crystals with direct gaps over 1.2 eV, it missed the refractive index measured below the gap by 3% on average."}, "notes": ["The onsets share the error of HSE06's gap. We have no test on such magnets, and in our tests on 44 magnetic insulators of 3d metals HSE06 missed the measured gap by 0.7 eV on average.", "The remaining notes are on the crystal's structure and ground state.", "r²SCAN can choose the wrong magnetic order, or give one to a crystal that really has none."], "caution": "Some of these results are doubtful; see the notes after them.", "structure": {"cell": {"a": 5.577, "b": 8.569, "c": 4.517, "beta": 95.95}, "sites": [["Li", "4g", 0, 0.3308, 0], ["Hg", "2c", 0, 0, 0.5], ["H", "2d", 0, 0.5, 0.5], ["F", "4i", 0.4019, 0, 0.267], ["F", "8j", 0.1626, 0.1696, 0.7752]], "relaxed_in": "r²SCAN", "starting_structure": "a calculated one from the Alexandria database"}, "values": {"refractive_index_at_long_wavelengths": 1.84, "electronic_permittivity": 3.4, "refractive_index_at_589_nm": 2.54, "refractive_index_at_589_nm_by_polarisation": {"at 28° from a": 1.46, "along b": 2.79, "at 34° from c": 3.08}, "birefringence_at_long_wavelengths": 0.614, "birefringence_at_589_nm": 1.621, "abbe_number": null, "onset_of_direct_absorption_at_1_per_μm_eV": 2.31, "onset_above_band_gap_eV": 0.04, "onset_of_direct_absorption_at_10_per_μm_eV": 2.31, "direct_absorption_at_589_nm_per_μm": 0, "efficiency_of_an_ideal_solar_cell_0.5_μm_thick_by_direct_absorption_percent": 8.9}, "ground_state": {"method": "r²SCAN", "program": "dft", "energy_above_hull_meV_per_atom": 4, "magnetic_order": "antiferromagnetic"}, "notes_on_the_results": {"notes": ["Every transition is moved up by 1.32 eV, which makes the least direct gap 2.31 eV, as in HSE06. The band gap in HSE06 is 2.27 eV, and without phonons nothing is absorbed between the two.", "The transition across r²SCAN's least direct gap is weak: its Kane energy 2|p|²/m is 0.26 eV, as a mean over polarisations. No transition at that point up to 3.0 eV higher has a mean Kane energy of 1 eV. But absorption is strong just above that gap, so the transition across the least direct gap doesn't describe the edge.", "Some polarisation reaches 1 per μm at 2.31 eV, but from 2.74 to 3.29 eV none does, and only at 3.75 eV do they all. The first polarisation lies at 33° from c and the last at 31° from a, 87° apart. In between, the strongest absorption falls back to 0.00 per μm, at 2.75 eV.", "Up to 9 eV, the mean ε₂, smoothed by 0.1 eV, has peaks of 3.6 at 5.1 eV and 0.44 at 6.1 eV.", "The mean index doesn't rise from 656 nm to 486, where it is 2.19 and 0.23, so it has no Abbe number.", "Sunlight (AM1.5G) offers 9.5 mA/cm² above the band gap of 2.27 eV, of which a film 500 nm thick on a mirror, with no reflection at its front, absorbs 5.0. With only the radiative loss of a perfect absorber with that gap, a film's efficiency would be 8.9%. That is as uncertain as the absorption near the edge.", "The shift exceeds the gap that it corrects, so the strength of the absorption near the edge is uncertain. Where that absorption is strong, the index is uncertain too, even at long wavelengths. In a magnet one shift for all transitions is crude, and those within an ion's own shell, which colour many such crystals, are missing. If p, d or f levels of Hg form a band edge, spin–orbit coupling mixes them, which can brighten a weak or forbidden transition, though not one that parity forbids, and can shrink the spread between polarisations.", "A weaker band lies below the main absorption, and the onset at 1 per μm may be either's.", "The remaining notes are on the crystal's structure and ground state.", "At its size, the gap in r²SCAN is typically 20 to 40% too narrow, by our tests, and can be under half the real one."]}, "run_times": {"this_property": ["HSE06 single point with band energies (20 atoms, 32 k-points, bands at 9 k-points, spin-polarised): 27 s on 16 vCPUs (AMD EPYC).", "r²SCAN single point with independent-particle optics (20 atoms, 180 k-points, 120 bands, k·p interpolation between the k-points, spin-polarised): 38 s on 16 vCPUs (AMD EPYC).", "r²SCAN single point with independent-particle optics (20 atoms, 180 k-points, 1 k-point for the optics, 25 empty bands, spin-polarised): 15 s on 16 vCPUs (AMD EPYC).", "Together these used 21 vCPU-minutes."]}}